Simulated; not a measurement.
{"formula": "Li3Ca2PaSe6", "space_group": "C2/m", "property": "relaxed structure and formation energy", "method": {"name": "r²SCAN", "program": "dft", "known_error": "On compounds of Pa to Cm in our tests, with or without rVV10, it missed over 50 measured formation enthalpies by 0.07 to 0.08 eV per atom and 147 volumes by 2.2% on average. Its competing phases and elements may have used any of our builds. Put on one zero, their energies agreed within 0.13 meV per atom in nine of ten, but about one magnetic run in fifty ended in another state."}, "notes": ["A learned potential took the relaxation's first steps, and DFT finished it. No distortion of lower symmetry was looked for, except any that an order of spins or orbitals brings, so the crystal may be unstable against one.", "The values with spin–orbit coupling rest on a further run, with no atom moved. All the others leave it out. With Pa to Cm we haven't tested the coupling's effect on the formation energy against measurement, and it can differ much between functionals and between programs.", "The hull is built from a list of measured and predicted phases of these elements, in the same method. Most of those were relaxed by a learned potential and then loosely by DFT, which in a few left the potential's cell as it was.", "In our tests the cohesive energies of Th to Cm missed by up to 1 eV per atom.", "A label such as Li1 counts that element's sites, in the structure's order.", "The formation energy is relative to bcc Li, fcc Ca, tetragonal Pa and trigonal Se.", "Our list of phases has no other structure of this formula, so none was compared.", "Few compounds of Pa have been made, so a missing competing phase is likelier than usual.", "Protactinium has no stable isotope, so this crystal is radioactive.", "The gap in r²SCAN is typically 20 to 30% too narrow, by our tests.", "With spin–orbit coupling a gap in r²SCAN is usually too narrow, so it needn't be nearer the real one than the gap without."], "structure": {"cell": {"a": 7.121, "b": 12.389, "c": 6.872, "beta": 109.95}, "sites": [["Li", "2a", 0, 0, 0], ["Li", "4g", 0, 0.3446, 0], ["Ca", "4h", 0, 0.168, 0.5], ["Pa", "2d", 0, 0.5, 0.5], ["Se", "4i", 0.2627, 0, 0.7477], ["Se", "8j", 0.2413, 0.342, 0.7542]], "relaxed_in": "r²SCAN", "before_relaxation": {"source": "a calculated one from the Alexandria database", "space_group": "C2/m", "cell": {"a": 7.15, "b": 12.427, "c": 6.874, "beta": 110.16}, "sites": [["Li", "2a", 0, 0, 0], ["Li", "4g", 0, 0.3422, 0], ["Ca", "4h", 0, 0.1678, 0.5], ["Pa", "2d", 0, 0.5, 0.5], ["Se", "4i", 0.2641, 0, 0.7494], ["Se", "8j", 0.2423, 0.342, 0.7557]]}}, "values": {"formation_energy_eV_per_atom": -1.792, "energy_above_hull_meV_per_atom": 0, "cohesive_energy_eV_per_atom": 4.33, "band_gap_eV": 1.91, "gap_is_direct": false, "least_direct_gap_eV": 1.95, "density_g_per_cm3": 4.7, "volume_Å3_per_atom": 23.74, "magnetic_order": "none", "formation_energy_with_spin_orbit_eV_per_atom": -1.798, "band_gap_with_spin_orbit_eV": 1.78, "least_direct_gap_with_spin_orbit_eV": 1.78, "dimensions_of_bonding": 3, "is_polar": false, "nearest_neighbours_Å": {"Li–Se": 2.75, "Pa–Se": 2.78, "Ca–Se": 2.92}, "neighbours": {"Li1": "6 Se (4 at 2.82 and 2 at 2.95 Å) [LiSe₆ octahedron, angles 86 to 94°]", "Li2": "6 Se (2 at 2.75, 2 at 2.79 and 2 at 3.08 Å) [LiSe₆ octahedron, uneven bonds, angles 83 to 93°]", "Ca": "6 Se (2 at 2.92, 2 at 2.93 and 2 at 2.94 Å) [CaSe₆ octahedron, angles 85 to 93°]", "Pa": "6 Se (2 at 2.78 and 4 at 2.79 Å) [PaSe₆ octahedron]", "Se1": "3 Li (2 at 2.75 and 1 at 2.95 Å), 1 Pa at 2.78 Å and 2 Ca at 2.92 Å", "Se2": "1 Pa at 2.79 Å, 3 Li (1 at 2.79, 1 at 2.82 and 1 at 3.08 Å) and 2 Ca at 2.93 and 2.94 Å"}, "shortest_distances_of_other_pairs_Å": {"Li–Li": 3.85, "Li–Pa": 3.94}, "lowest_mixture_of_other_formulas": [{"formula": "Li3PaSe4", "space_group": "P2/c", "share_of_atoms": 0.667, "formation_energy_eV_per_atom": -1.523, "structure_is_from": "Alexandria"}, {"formula": "CaSe", "space_group": "Fm-3m", "share_of_atoms": 0.333, "formation_energy_eV_per_atom": -2.324, "structure_is_from": "the Materials Project"}], "energy_above_that_mixture_meV_per_atom": -2}, "notes_on_the_results": {"notes": ["Through its 6 Se, each Li shares edges with 6 Li, 4 Ca and 2 Pa, and corners with 4 Ca and 2 Pa. Through its 6 Se, Ca shares edges with 6 Li, 3 Ca and 3 Pa, and corners with 6 Li. Through its 6 Se, Pa shares edges with 6 Li and 6 Ca, and corners with 6 Li.", "No moments survive from a start with parallel spins.", "The band gap is indirect, from a point near k = (0.28, 0, −0.03) to the zone-boundary point k = (0, 1, 0.5). The least direct gap lies at a point near k = (0.28, 0.08, −0.07). Here k is in the reciprocal axes of the conventional cell."]}, "run_times": {"relaxation_and_ground_state": ["The learned potential PET-MAD, first guess at the structure, which DFT may not use (12 atoms): 18 s on 4 vCPUs (AMD EPYC).", "r²SCAN single point, 3 runs (12 atoms): from 12 s (3×3×3 k-mesh) to 39 s (135 k-points) on 4 vCPUs (Intel Xeon), summing to 87 s.", "r²SCAN relaxation (12 atoms, 36 k-points, 6 steps): 24 s on 4 vCPUs (Intel Xeon).", "r²SCAN single point with band energies (12 atoms, 36 k-points, bands at 66 k-points): 6 s on 16 vCPUs (AMD EPYC).", "r²SCAN single point with band energies (12 atoms, 36 k-points, bands at 39 k-points): 32 s on 4 vCPUs (Intel Xeon).", "r²SCAN+SOC single point with band energies, 2 runs (12 atoms, 3×3×3 k-mesh): 7 s (bands at 13 k-points) and 11 s (with a search for the band edges over many further k-points) on 16 vCPUs (AMD EPYC).", "Together these used 17 vCPU-minutes."]}}